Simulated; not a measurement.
{"material": "4 layers of GaS, stacked as AbbA BccB CbbC BccB", "series": ["4 layers of GaS: the stacking changes"], "method": "Plane-wave PAW DFT in VASP, with static nuclei and a dipole correction, for a free-standing stack. It's relaxed in r²SCAN+rVV10 at 480 eV and 12×12 k-points, and again in each of rev-vdW-DF2, optB86b-vdW and LDA, on that method's own lattice. The lattice is the lone layer's. HSE06-D3(BJ) gives single points on the r²SCAN+rVV10 structures, at 350 eV and 6×6 k-points. Levels are generalised Kohn–Sham ones, on the mesh and the lines of symmetry, or for HSE06 on its mesh and at the main method's edges and valleys. Spin–orbit coupling is left out unless it's named, and starts with spin were tried in r²SCAN+rVV10. Each layer's type of structure is assumed, and it may never have been made in that form. The stacking is chosen, and keeps its threefold symmetry. It needn't be the lowest. The FFT grids are set by hand, so that compared runs share them, and VASP warns wherever one is under its accurate size.", "definitions": "A stacking's letters are its planes' sites from the bottom, with capitals for the anions and a space between layers. Two layers are parallel if the sites run the same way from the first plane of each to its second. The binding energy is against the layers alone on the same lattice, per area of one interface, and a spacing is between the facing planes of atoms. The potential's step is the electrostatic potential in the vacuum above less that below, and so is positive where the dipole points up. An electron's vacuum level is that much higher below than above. The polarisation is the dipole per area, which is ε₀ times the step. The moved electrons are those that cross the middle of a gap as the layers are put together.", "known_errors": ["Against measurements, r²SCAN+rVV10's mean absolute error, as a share of their mean, is 16% for the steps of BN's and four dichalcogenides' parallel stacks of 2 to 6 layers (chiefly Wang et al., arXiv:2108.07659, and Cao et al., arXiv:2407.20303; 14 values, mostly too low; 18% in changes between like cases, with 13 of 16 the right way; mark met); 0.3% for hexagonal layers' lattice constants, against their bulk crystals' (11 values, mostly too high; 2.2% in changes between like cases, with 53 of 53 the right way; mark met); 1.6% for the distances between layers' middles, against their bulk crystals' (13 values, mostly too high; 3.4% in changes between like cases, with 67 of 67 the right way; mark met). The marks are our own, and were set beforehand.", "r²SCAN+rVV10's steps are 10% off measured ones in bilayers and 20% in thicker stacks, for BN and dichalcogenides. It puts MoS₂'s above those of WS₂, MoSe₂ and WSe₂, where the one study of all four puts it lowest.", "The LDA has no long-range dispersion. Its binding energies in an early sample of bilayers differ from r²SCAN+rVV10's by 34% (144 cases, mostly below, and 50% at worst).", "Band edges and gaps weren't checked against measurements. These methods' gaps, HSE06's included, are usually under a free layer's quasiparticle gap."], "layers": [{"layer": "GaS", "structure": "of GaSe's type", "r²SCAN+rVV10": {"own_lattice_constant_A": 3.576, "strain_percent": 0.0, "size_of_its_own_step_V": 0.0}}], "each_layer_against_the_one_below": ["parallel", "antiparallel", "antiparallel"], "lattice_constant_A": {"r²SCAN+rVV10": 3.576, "rev-vdW-DF2": 3.6, "optB86b-vdW": 3.592, "LDA": 3.532}, "binding_energy_meV_per_A2": {"r²SCAN+rVV10": 15.6, "LDA": 8.46}, "spacings_from_the_bottom_A": {"r²SCAN+rVV10": [3.183, 3.201, 3.207], "rev-vdW-DF2": [3.124, 3.156, 3.162], "optB86b-vdW": [3.123, 3.154, 3.161], "LDA": [3.014, 3.056, 3.058]}, "potential's_step_mV": {"r²SCAN+rVV10": -10.7, "rev-vdW-DF2": -18.4, "optB86b-vdW": -16.2, "LDA": -22.9, "HSE06-D3(BJ)": -7.3}, "methods_agree_on_its_sign": "yes", "polarisation_pC_per_m": {"r²SCAN+rVV10": -0.095, "rev-vdW-DF2": -0.163, "optB86b-vdW": -0.143, "LDA": -0.203, "HSE06-D3(BJ)": -0.065}, "rise_of_the_mean_potential_at_the_atoms_from_each_layer_to_the_next_mV": {"r²SCAN+rVV10": [-4.2, 0.5, -6.8], "rev-vdW-DF2": [-9.7, -0.3, -7.7], "rev-vdW-DF2 with spin–orbit coupling": [-9.7, -0.3, -7.7], "optB86b-vdW": [-8.8, -0.5, -7.1], "LDA": [-17.5, 1.0, -6.3], "HSE06": [0.3, 0.1, -7.4]}, "electrons_moved_up_across_each_gap_1e12_per_cm2": {"r²SCAN+rVV10": [0.5, -0.01, 0.03]}, "gap_eV": {"r²SCAN+rVV10": 2.067, "rev-vdW-DF2": 1.761, "rev-vdW-DF2 with spin–orbit coupling": 1.76, "optB86b-vdW": 1.804, "LDA": 1.612, "HSE06": 2.535}, "valence_and_conduction_edges_against_the_vacuum_above_eV": {"r²SCAN+rVV10": [-5.978, -3.91], "rev-vdW-DF2": [-5.936, -4.175], "rev-vdW-DF2 with spin–orbit coupling": [-5.934, -4.175], "optB86b-vdW": [-5.91, -4.106], "LDA": [-5.83, -4.217], "HSE06": [-6.282, -3.746]}, "their_places": {"r²SCAN+rVV10": ["0.07 of the way from Γ to K, with 14%, 37%, 36% and 13% on the layers from the bottom", "M, with 8%, 36%, 42% and 14% on the layers from the bottom"], "rev-vdW-DF2 with spin–orbit coupling": ["0.10 of the way from Γ to K, with 14%, 37%, 36% and 13% on the layers from the bottom", "Γ, with 21%, 31%, 29% and 18% on the layers from the bottom"], "HSE06": ["Γ, with 14%, 37%, 36% and 13% on the layers from the bottom", "M, with 7%, 35%, 42% and 15% on the layers from the bottom"]}, "r²SCAN+rVV10_structure": {"cell_A": [[3.0972, -1.7882, 0.0], [3.0972, 1.7882, 0.0], [0.0, 0.0, 42.0]], "fractional_positions": {"S": "0.0000 0.0000 0.1675; 0.0000 0.0000 0.2767; 0.3333 0.3333 0.3525; 0.3333 0.3333 0.4617; 0.6667 0.6667 0.5380; 0.6667 0.6667 0.6472; 0.3333 0.3333 0.7236; 0.3333 0.3333 0.8328", "Ga": "0.3333 0.3333 0.1931; 0.3333 0.3333 0.2511; 0.6667 0.6667 0.3781; 0.6667 0.6667 0.4361; 0.3333 0.3333 0.5636; 0.3333 0.3333 0.6216; 0.6667 0.6667 0.7492; 0.6667 0.6667 0.8072"}}, "run_times": ["r²SCAN+rVV10 relaxation in VASP, 2 runs (4 atoms): 421 to 464 s each on 8 vCPUs (AMD EPYC).", "r²SCAN+rVV10 relaxation in VASP (16 atoms): 1,232 s on 32 vCPUs (AMD EPYC).", "r²SCAN+rVV10 relaxation in VASP (4 atoms): 190 s on 16 vCPUs (Intel Xeon).", "r²SCAN+rVV10 single point and bands in VASP (16 atoms): 829 s on 32 vCPUs (AMD EPYC).", "rev-vdW-DF2 relaxation in VASP, 2 runs (4 atoms): 139 to 238 s each on 8 vCPUs (Intel Xeon).", "rev-vdW-DF2 relaxation in VASP (16 atoms): 858 s on 16 vCPUs (AMD EPYC).", "rev-vdW-DF2 single point and bands in VASP (16 atoms): 456 s on 32 vCPUs (AMD EPYC).", "rev-vdW-DF2 single point and bands with spin–orbit coupling in VASP (16 atoms): 2,928 s on 32 vCPUs (AMD EPYC).", "optB86b-vdW relaxation in VASP, 2 runs (4 atoms): 146 to 241 s each on 8 vCPUs (AMD EPYC, Intel Xeon).", "optB86b-vdW relaxation in VASP (16 atoms): 937 s on 16 vCPUs (AMD EPYC).", "optB86b-vdW single point and bands in VASP (16 atoms): 354 s on 32 vCPUs (AMD EPYC).", "LDA relaxation in VASP, 2 runs (4 atoms): 76 to 93 s each on 8 vCPUs (Intel Xeon).", "LDA relaxation in VASP (16 atoms): 1,034 s on 16 vCPUs (AMD EPYC).", "LDA single point and bands in VASP (16 atoms): 368 s on 32 vCPUs (AMD EPYC).", "r²SCAN+rVV10 single points with spin in VASP (16 atoms): 2,375 s on 32 vCPUs (Intel Xeon).", "r²SCAN+rVV10 single points of the layers, together and alone, in VASP (16 atoms): 789 s on 32 vCPUs (AMD EPYC).", "HSE06-D3(BJ) single point in VASP (16 atoms): 3,004 s on 32 vCPUs (AMD EPYC)."]}